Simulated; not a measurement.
{"formula": "C14H12BNO8", "space_group": "P-1", "property": "spin–orbit splittings at the band edges", "method": {"name": "r²SCAN with spin–orbit coupling", "program": "dft", "known_error": "In our tests on 11 semiconductors with no atom heavier than tellurium, r²SCAN's split-off energies were typically 5% under the measured ones (in Carrier and Wei, arXiv:cond-mat/0403409), while its gaps are usually too narrow, and its spin splittings have had only one test against measurement (Sakano et al., arXiv:1205.3005)."}, "notes": ["The bands, and so the gap, were made self-consistent with spin–orbit coupling, with no atom moved.", "The crystal has an inversion, which with time reversal keeps every level twofold, so no band's spins are split.", "Coordinates of k are in the reciprocal axes of the conventional cell.", "The remaining notes are on the crystal's structure and ground state.", "In a crystal of molecules, the gap in r²SCAN+rVV10 was typically 35 to 45% narrower than by G₀W₀ in our tests."], "structure": {"cell": {"a": 6.693, "b": 8.505, "c": 12.314, "alpha": 90.4, "beta": 102.98, "gamma": 97.31}, "sites": [["C", "2i", 0.0064, 0.0334, 0.2631], ["C", "2i", 0.0323, 0.1272, 0.3704], ["C", "2i", 0.0619, 0.2909, 0.5735], ["C", "2i", 0.1095, 0.7053, 0.5146], ["C", "2i", 0.1227, 0.7854, 0.6155], ["C", "2i", 0.2034, 0.1241, 0.4581], ["C", "2i", 0.1978, 0.3151, 0.9441], ["C", "2i", 0.2192, 0.2059, 0.559], ["C", "2i", 0.2624, 0.4399, 0.0225], ["C", "2i", 0.2813, 0.6166, 0.5055], ["C", "2i", 0.2893, 0.1259, 0.0779], ["C", "2i", 0.3403, 0.4002, 0.1327], ["C", "2i", 0.3524, 0.2433, 0.1607], ["C", "2i", 0.4035, 0.1991, 0.6517], ["H", "2i", 0.0738, 0.3535, 0.652], ["H", "2i", 0.1339, 0.3319, 0.8568], ["H", "2i", 0.1564, 0.7424, 0.8529], ["H", "2i", 0.1724, 0.0729, 0.9098], ["H", "2i", 0.2559, 0.7803, 0.6832], ["H", "2i", 0.2952, 0.0007, 0.0909], ["H", "2i", 0.3262, 0.0577, 0.4496], ["H", "2i", 0.3279, 0.8929, 0.3193], ["H", "2i", 0.3845, 0.483, 0.4127], ["H", "2i", 0.3941, 0.4926, 0.1976], ["H", "2i", 0.3901, 0.7304, 0.1285], ["H", "2i", 0.4111, 0.2128, 0.2461], ["B", "2i", 0.2465, 0.6151, 0.9828], ["O", "2i", 0.1198, 0.9287, 0.2557], ["O", "2i", 0.1379, 0.9367, 0.8169], ["O", "2i", 0.1599, 0.631, 0.8736], ["O", "2i", 0.2626, 0.5442, 0.4088], ["O", "2i", 0.3155, 0.7454, 0.0522], ["O", "2i", 0.4254, 0.2663, 0.7428], ["O", "2i", 0.4301, 0.6123, 0.5852], ["O", "2i", 0.4641, 0.886, 0.3761], ["N", "2i", 0.2136, 0.165, 0.9729]], "relaxed_in": "r²SCAN+rVV10", "starting_structure": "a measured one from the Crystallography Open Database"}, "values": {"r²SCAN_gap_without_the_coupling_eV": 3.63, "r²SCAN_gap_with_the_coupling_eV": 3.63, "valence_top_at": "zone-boundary point k = (0.5, 0, −0.5)", "conduction_bottom_at": "Γ", "valence_spin_splitting_meV": 0, "valence_spin_splitting_coefficient_α_eV_Å": 0, "conduction_spin_splitting_meV": 0, "conduction_spin_splitting_coefficient_α_eV_Å": 0}, "ground_state": {"method": "r²SCAN+rVV10", "program": "dft", "energy_above_hull_meV_per_atom": 191, "magnetic_order": "none"}, "notes_on_the_results": {"notes": ["Without the coupling, neither edge is a threefold level that lies clear of the other bands, so no split-off energy is given."]}, "run_times": {"this_property": ["r²SCAN single point, 2 runs (72 atoms): 13 s (18 k-points) and 43 s (72 k-points) on 16 vCPUs (Intel Xeon).", "r²SCAN single point with band energies, 2 runs (72 atoms, 18 k-points): 31 s (bands at 51 k-points) and 55 s (bands at 86 k-points) on 16 vCPUs (Intel Xeon).", "r²SCAN+SOC single point with band energies (72 atoms, 18 k-points, with a search for the band edges over many further k-points): 85 s on 16 vCPUs (Intel Xeon).", "Together these used 61 vCPU-minutes."]}}